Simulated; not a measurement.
{"material": "amorphous SiO₂/largely crystalline HfO₂ with an oxide layer of Lu, at 3.6×10¹⁴ cations/cm²", "family": "thinner and thicker dipole layers between amorphous silica and largely crystalline hafnia", "design": {"dopant": "Lu", "codopant": null, "share": 50, "cations": 4}, "added_cations_1e14_per_cm2": {"Lu": 3.63}, "method": "Learned potentials made this structure. NEP89 quenched the two films, and PET-MAD relaxed them, and then, with every mass set to 25 u, melted the middle of the stack at 5000 K, held it at 3200 K for 4.5 ps, cooled it to 1400 K in 9 ps and then to 100 K, and relaxed it. r²SCAN at 500 eV (PAW, Γ point, dipole correction) then relaxed it for up to 12 steps, towards 0.12 eV/Å. Atoms tagged 0 stayed where the potentials put them, and those tagged 2 moved as one body. The undoped stacks' and crystalline oxides' values were calculated beforehand in the DFT code, with the same PAW files. A threshold shift is the vacuum step of a blank, which is the same stack with a layer of HfO₂, less this stack's. The blank's layer has as many cations as this one. What HSE06 adds to the blank is taken from a blank with eight. No cell was tested for whether bonds still join the silica to the hafnia.", "check_against_measurements": "At this dose the method failed its check. With La, Al and Y, mean shifts from the blank were 0.165 V off, where predicting no shift gives 0.166, though the three came out in the measured order. From the stack with no layer, which wasn't the check's zero, they were 0.05 V off. The measured values were interpolated or scaled from other doses, and the other elements and quantities are unchecked at this one. No measured shift was compared for Lu.", "limits": "There is no silicon channel, gate metal or fixed charge, and the layer was put at the interface by hand. The potentials have no explicit long-range electrostatics. PET-MAD's energies favour large dipoles more than r²SCAN's do, so it probably exaggerates differences between layers. The slab's free faces can set its gap. The melt's height is fixed by an assumed volume for each oxide, which the added thickness mostly repeats.", "note": "This is one small glass. Its step scatters from glass to glass by 0.6 to 1.2 V, depending on the layer, so only the mean of many is a prediction. A state's shares are as the DFT code divides it among the atoms, and another division would give other shares.", "zero_of_the_shifts": "The blank only adds HfO₂ to HfO₂, which should shift nothing, yet its vacuum step lies 0.21 ± 0.05 V from that of the stack with no layer, for an unknown cause. So the zero of these shifts is unsure by about that much, and those from the blank were mostly more negative than the measured ones. This layer's mean shift is negative from the blank and positive from the stack with no layer, so the calculation doesn't show which way it moves a threshold.", "threshold_shift_of_all_cells_V": {"mean": -0.047, "standard_error": 0.087, "cells": 128, "mean_from_the_stack_with_no_layer": 0.166}, "r2SCAN": {"vacuum_step_hafnia_less_silica_eV": -1.099, "slab_gap_eV": 4.279, "highest_filled_state_shares": {"O": 0.92, "Si": 0.01, "Hf": 0.03, "Lu": 0.04}, "lowest_empty_state_shares": {"O": 0.39, "Si": 0.0, "Hf": 0.61, "Lu": 0.0}, "threshold_shift_V": -0.172, "largest_force_left_eV_per_angstrom": 0.491, "dopants": {"Lu": {"effective_coordination_number": 5.83, "oxygen_bond_angstrom": 2.237, "share_of_its_oxygens_on_Si": 0.29, "share_of_its_oxygens_on_Hf": 0.86}}, "Si_O_Si_bridges": 44, "oxygens_on_one_Si": 8, "O_O_bonds": 0}, "structure_from_the_learned_potentials": {"cell_angstrom": [10.5, 10.5, 28.0], "elements": "O O Si Si O O O O O Si O O O Si Si Si O O Si O Si O O Si O Si O Si O O O O O O O Si Si O Si O Si Si Si O O O Si Si O Si O O O O Si O O Si O O O O O O Si O O O O O Si O Hf O O O O Hf Hf Hf O O O O O Hf O Hf O Hf O O O O Hf Hf O O Hf O O O Hf Hf Hf O O O O Hf O O Hf O O Hf Hf O O O O O O O O Hf O Hf O O O O Hf O O O Hf Hf O Hf O O Hf O O O O O Lu Lu O Lu Lu O", "tags": "0101110001010011111010110011101101100000001000010100000110111011010100112212122211112121211122221212111212221122211211221221111211121221222112121111111111", "positions_angstrom": [[4.548, 9.423, 6.465], [9.88, 3.485, 9.526], [1.286, 8.733, 9.074], [0.668, 2.562, 9.961], [5.856, 3.925, 12.898], [4.023, 0.107, 10.471], [8.358, 1.677, 8.635], [8.595, 7.397, 7.928], [8.01, 4.345, 7.74], [4.27, 6.536, 10.439], [7.079, 8.586, 5.975], [0.584, 1.548, 11.221], [4.397, 6.359, 8.852], [4.321, 5.8, 7.355], [4.922, 9.496, 11.323], [5.009, 1.596, 15.465], [8.767, 8.862, 9.832], [7.747, 5.637, 12.693], [8.769, 6.805, 12.225], [0.946, 1.65, 8.617], [9.368, 7.447, 9.361], [2.76, 8.645, 8.386], [6.021, 1.577, 9.858], [4.478, 3.101, 12.73], [8.089, 6.135, 5.749], [7.242, 4.876, 6.396], [6.481, 9.714, 10.822], [4.405, 1.596, 9.942], [0.707, 8.489, 16.507], [6.336, 0.711, 5.493], [4.33, 8.089, 10.773], [2.88, 5.93, 11.048], [6.229, 2.314, 7.532], [5.389, 6.442, 13.617], [4.535, 2.106, 13.996], [0.662, 1.818, 7.006], [0.393, 9.435, 6.399], [3.767, 2.085, 8.467], [6.037, 2.273, 5.935], [2.039, 2.406, 6.43], [8.977, 3.139, 8.204], [6.831, 1.205, 8.533], [0.199, 0.001, 11.607], [0.237, 0.528, 6.1], [6.647, 10.227, 7.912], [4.456, 2.57, 5.794], [3.451, 2.866, 7.049], [8.021, 9.422, 11.135], [1.895, 8.942, 5.957], [2.059, 4.639, 11.651], [9.952, 2.892, 6.921], [6.951, 3.549, 5.423], [3.434, 4.455, 7.332], [9.718, 8.455, 5.806], [8.378, 7.651, 6.341], [4.177, 2.532, 11.263], [1.847, 3.611, 10.401], [3.227, 8.516, 6.812], [9.027, 0.114, 11.531], [9.863, 6.935, 13.391], [0.45, 10.045, 13.134], [3.613, 6.975, 6.485], [3.254, 4.222, 12.878], [5.563, 5.783, 11.083], [6.135, 9.835, 6.414], [9.043, 6.478, 10.642], [0.512, 7.299, 9.25], [8.035, 8.286, 12.321], [0.296, 9.447, 8.012], [5.799, 5.492, 6.789], [6.164, 5.479, 12.552], [1.028, 9.546, 10.497], [1.427, 0.151, 21.047], [5.262, 8.905, 20.568], [1.219, 7.221, 18.814], [0.059, 0.154, 22.52], [3.844, 7.596, 15.494], [9.264, 1.9, 22.147], [1.427, 7.151, 21.046], [9.264, 8.899, 22.15], [3.848, 3.642, 18.39], [3.82, 7.118, 18.139], [3.761, 1.845, 16.484], [6.426, 5.583, 16.923], [5.307, 7.154, 22.526], [3.571, 5.864, 14.472], [8.119, 0.15, 22.576], [5.099, 5.313, 18.398], [2.539, 1.901, 20.764], [10.268, 5.457, 18.416], [0.921, 1.804, 16.927], [6.589, 0.429, 18.658], [0.06, 7.154, 22.521], [8.119, 3.651, 22.574], [4.012, 8.899, 22.151], [6.676, 7.151, 21.052], [8.947, 0.222, 15.117], [0.012, 5.406, 20.563], [10.116, 1.885, 15.374], [7.787, 1.901, 20.764], [6.12, 8.795, 16.959], [9.14, 7.133, 18.729], [7.449, 0.116, 16.715], [1.427, 3.651, 21.047], [4.91, 8.81, 18.517], [8.118, 7.15, 22.577], [5.308, 0.153, 22.525], [7.788, 5.402, 20.763], [4.013, 0.073, 18.553], [4.995, 1.858, 18.414], [7.79, 8.9, 20.764], [5.308, 3.653, 22.526], [4.011, 5.4, 22.152], [3.709, 4.819, 16.072], [1.196, 3.53, 18.853], [4.012, 1.9, 22.153], [7.706, 7.257, 17.204], [8.664, 9.282, 17.573], [0.013, 8.905, 20.564], [5.261, 5.406, 20.569], [6.348, 7.153, 18.963], [0.059, 3.652, 22.519], [2.867, 3.652, 22.574], [1.717, 6.422, 14.815], [8.824, 1.682, 17.147], [10.294, 2.021, 18.556], [6.357, 3.653, 18.876], [6.676, 0.15, 21.053], [1.285, 5.302, 17.052], [5.747, 0.153, 15.335], [9.155, 3.793, 18.564], [2.867, 0.15, 22.575], [2.179, 7.116, 16.788], [0.012, 1.906, 20.562], [2.54, 8.901, 20.76], [0.648, 0.132, 18.952], [9.263, 5.401, 22.149], [6.676, 3.651, 21.052], [5.261, 1.906, 20.568], [2.299, 3.422, 16.895], [7.827, 8.073, 15.291], [2.866, 7.15, 22.574], [10.406, 8.819, 18.437], [2.539, 5.401, 20.762], [4.925, 9.469, 12.908], [6.191, 2.227, 16.49], [0.757, 4.818, 12.505], [1.216, 3.326, 15.059], [9.842, 8.808, 14.578], [0.019, 5.064, 14.497], [9.091, 5.713, 16.652], [7.774, 3.832, 16.918], [5.674, 8.526, 14.65], [9.01, 3.44, 15.087]]}, "structure_after_r2SCAN": {"cell_angstrom": [10.5, 10.5, 28.0], "elements": "O O Si Si O O O O O Si O O O Si Si Si O O Si O Si O O Si O Si O Si O O O O O O O Si Si O Si O Si Si Si O O O Si Si O Si O O O O Si O O Si O O O O O O Si O O O O O Si O Hf O O O O Hf Hf Hf O O O O O Hf O Hf O Hf O O O O Hf Hf O O Hf O O O Hf Hf Hf O O O O Hf O O Hf O O Hf Hf O O O O O O O O Hf O Hf O O O O Hf O O O Hf Hf O Hf O O Hf O O O O O Lu Lu O Lu Lu O", "tags": "0101110001010011111010110011101101100000001000010100000110111011010100112212122211112121211122221212111212221122211211221221111211121221222112121111111111", "positions_angstrom": [[4.548, 9.423, 6.465], [9.872, 3.519, 9.508], [1.286, 8.733, 9.074], [0.684, 2.628, 9.902], [5.766, 3.766, 12.842], [4.065, -0.007, 10.296], [8.358, 1.677, 8.635], [8.595, 7.397, 7.928], [8.01, 4.345, 7.74], [4.281, 6.453, 10.424], [7.079, 8.586, 5.975], [0.585, 1.647, 11.179], [4.397, 6.359, 8.852], [4.321, 5.8, 7.355], [4.947, 9.448, 11.226], [4.788, 1.286, 15.161], [8.817, 8.848, 9.815], [7.698, 5.506, 12.544], [8.754, 6.671, 12.134], [0.946, 1.65, 8.617], [9.372, 7.421, 9.34], [2.76, 8.645, 8.386], [6.025, 1.562, 9.859], [4.382, 2.963, 12.571], [8.089, 6.135, 5.749], [7.242, 4.876, 6.396], [6.531, 9.696, 10.83], [4.406, 1.511, 9.857], [0.562, 8.109, 16.148], [6.336, 0.711, 5.493], [4.482, 7.988, 10.74], [2.862, 5.952, 11.046], [6.229, 2.314, 7.532], [5.297, 6.291, 13.376], [4.387, 1.846, 13.707], [0.662, 1.818, 7.006], [0.393, 9.435, 6.399], [3.767, 2.085, 8.467], [6.037, 2.273, 5.935], [2.039, 2.406, 6.43], [8.977, 3.139, 8.204], [6.831, 1.205, 8.533], [0.214, 0.118, 11.583], [0.237, 0.528, 6.1], [6.647, 10.227, 7.912], [4.456, 2.57, 5.794], [3.451, 2.866, 7.049], [8.071, 9.392, 11.114], [1.895, 8.942, 5.957], [2.02, 4.621, 11.519], [9.952, 2.892, 6.921], [6.951, 3.549, 5.423], [3.434, 4.455, 7.332], [9.718, 8.455, 5.806], [8.378, 7.651, 6.341], [4.064, 2.444, 11.116], [1.903, 3.662, 10.206], [3.227, 8.516, 6.812], [9.052, 0.11, 11.502], [9.866, 6.736, 13.283], [0.39, 10.495, 13.21], [3.613, 6.975, 6.485], [3.194, 4.11, 12.723], [5.534, 5.536, 10.929], [6.135, 9.835, 6.414], [9.001, 6.402, 10.547], [0.512, 7.299, 9.25], [8.135, 8.223, 12.274], [0.296, 9.447, 8.012], [5.799, 5.492, 6.789], [6.128, 5.291, 12.404], [1.027, 9.571, 10.535], [1.178, -0.224, 20.617], [5.013, 8.53, 20.137], [0.991, 6.816, 18.412], [-0.19, -0.22, 22.089], [3.733, 7.346, 15.27], [9.015, 1.526, 21.717], [1.178, 6.776, 20.615], [9.015, 8.524, 21.719], [3.598, 3.212, 18.076], [3.601, 6.801, 17.848], [3.497, 1.49, 16.122], [6.222, 5.182, 16.468], [5.058, 6.779, 22.096], [3.59, 5.583, 14.333], [7.87, -0.224, 22.145], [4.863, 4.922, 17.941], [2.29, 1.526, 20.333], [10.035, 5.099, 17.998], [0.645, 1.422, 16.441], [6.333, -0.029, 18.338], [-0.189, 6.779, 22.09], [7.87, 3.276, 22.144], [3.762, 8.524, 21.72], [6.427, 6.776, 20.622], [8.692, -0.027, 14.804], [-0.237, 5.032, 20.132], [10.202, 1.436, 14.664], [7.538, 1.526, 20.333], [5.996, 8.438, 16.599], [8.908, 6.777, 18.311], [7.264, -0.17, 16.423], [1.178, 3.276, 20.616], [4.716, 8.492, 18.107], [7.869, 6.775, 22.146], [5.058, -0.222, 22.094], [7.539, 5.027, 20.332], [3.768, -0.285, 18.118], [4.744, 1.52, 18.051], [7.541, 8.525, 20.333], [5.059, 3.278, 22.096], [3.762, 5.025, 21.722], [3.56, 4.631, 16.031], [0.966, 3.148, 18.406], [3.763, 1.525, 21.722], [7.462, 6.83, 16.822], [8.574, 8.897, 16.978], [-0.236, 8.53, 20.133], [5.012, 5.031, 20.138], [6.133, 6.751, 18.526], [-0.19, 3.277, 22.088], [2.618, 3.277, 22.144], [1.746, 6.056, 14.487], [8.448, 1.334, 16.955], [10.04, 1.636, 18.104], [6.123, 3.294, 18.461], [6.427, -0.225, 20.622], [1.003, 4.924, 16.571], [5.558, -0.128, 15.116], [8.95, 3.462, 18.167], [2.618, -0.224, 22.144], [2.029, 6.735, 16.487], [-0.237, 1.531, 20.131], [2.291, 8.526, 20.329], [0.433, -0.235, 18.514], [9.014, 5.026, 21.718], [6.426, 3.276, 20.622], [5.012, 1.531, 20.138], [2.067, 3.034, 16.553], [7.6, 7.614, 14.902], [2.617, 6.776, 22.143], [10.2, 8.446, 18.03], [2.29, 5.026, 20.331], [4.804, 9.467, 12.79], [5.908, 2.009, 16.148], [0.649, 4.666, 12.264], [1.251, 3.002, 14.645], [9.468, 8.505, 14.552], [-0.046, 4.75, 14.31], [8.892, 5.337, 16.215], [7.649, 3.422, 16.473], [5.494, 8.295, 14.41], [9.029, 2.992, 14.678]]}, "run_times": ["melt and quench of 2 cells with the learned potential PET-MAD, 64 runs (154 atoms): 1,735 to 4,875 s each on 4 vCPUs (AMD EPYC, Intel Xeon).", "r²SCAN relaxation, 128 runs (154 atoms): 93 to 988 s each on 16 vCPUs (AMD EPYC, Intel Xeon).", "HSE06 single point, 4 runs (154 atoms): 385 to 633 s each on 16 vCPUs (AMD EPYC, Intel Xeon)."]}